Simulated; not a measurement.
{"material": "amorphous SiO₂/largely crystalline HfO₂ with an oxide layer of 75% Ti and 25% Bi", "family": "dipole layers between amorphous silica and largely crystalline hafnia", "design": {"dopant": "Ti", "codopant": "Bi", "share": 25}, "added_cations_1e14_per_cm2": {"Bi": 1.81, "Ti": 5.44}, "method": "Learned potentials made this structure. NEP89 quenched the two films, and PET-MAD relaxed them, and then, with every mass set to 25 u, melted the middle of the stack at 5000 K, held it at 3200 K for 4.5 ps, cooled it to 1400 K in 9 ps and then to 100 K, and relaxed it. r²SCAN at 500 eV (PAW, Γ point, dipole correction) then relaxed it for up to 12 steps, towards 0.12 eV/Å. Atoms tagged 0 stayed where the potentials put them, and those tagged 2 moved as one body. The undoped stacks' and crystalline oxides' values were calculated beforehand in the DFT code, with the same PAW files. A threshold shift is the vacuum step of a blank, which is the same stack with a layer of HfO₂, less this stack's.", "check_against_measurements": "This method missed its check: for six elements, differences between mean shifts were 0.32 V off, where 0.25 was allowed and predicting no change gives 0.44. That supports a large change's direction, and not its size. The other quantities are unchecked. No measured shift was compared for Bi. Measured with Ti alone, in other stacks: about +0.25 V for 1 nm of its oxide (Maeng et al., Applied Physics Letters 96, 082905, 2010).", "limits": "There is no silicon channel, gate metal or fixed charge, and the layer was put at the interface by hand. The potentials have no explicit long-range electrostatics. PET-MAD's energies favour large dipoles more than r²SCAN's do, so it probably exaggerates differences between layers. The slab's free faces can set its gap. The melt's height is fixed by an assumed volume for each oxide, which the added thickness mostly repeats.", "note": "This is one small glass. Its step scatters from glass to glass by 0.6 to 1.2 V, depending on the layer, so only the mean of many is a prediction. A state's shares are as the DFT code divides it among the atoms, and another division would give other shares.", "zero_of_the_shifts": "The blank only adds HfO₂ to HfO₂, which should shift nothing, yet its vacuum step lies 0.26 ± 0.05 V from that of the stack with no layer, for an unknown cause. So the zero of these shifts is unsure by about that much, and those from the blank were mostly more negative than the measured ones.", "threshold_shift_of_all_cells_V": {"mean": -0.28, "standard_error": 0.057, "cells": 126, "mean_from_the_stack_with_no_layer": -0.018}, "r2SCAN": {"vacuum_step_hafnia_less_silica_eV": -1.221, "slab_gap_eV": 3.403, "highest_filled_state_shares": {"Si": 0.0, "O": 0.92, "Hf": 0.04, "Bi": 0.03, "Ti": 0.01}, "lowest_empty_state_shares": {"Si": 0.01, "O": 0.19, "Hf": 0.01, "Bi": 0.0, "Ti": 0.8}, "threshold_shift_V": 0.26, "largest_force_left_eV_per_angstrom": 0.105, "dopants": {"Bi": {"effective_coordination_number": 3.76, "oxygen_bond_angstrom": 2.208, "share_of_its_oxygens_on_Si": 0.5, "share_of_its_oxygens_on_Hf": 0.62}, "Ti": {"effective_coordination_number": 4.03, "oxygen_bond_angstrom": 1.847, "share_of_its_oxygens_on_Si": 0.33, "share_of_its_oxygens_on_Hf": 0.52}}, "Si_O_Si_bridges": 42, "oxygens_on_one_Si": 13, "O_O_bonds": 0}, "structure_from_the_learned_potentials": {"cell_angstrom": [10.5, 10.5, 29.0], "elements": "Si O Si O O Si Si O Si O O O O Si O Si O O O O Si O Si O O Si Si Si O O O O Si O O Si O O O Si O O O Si O Si O O O O O O O Si Si O O O O O O O Si Si Si O Si O O Si O O Hf Hf Hf Hf Hf O O O Hf Hf O Hf Hf O O O O O O Hf O O O O O O Hf Hf O Hf O O O O O O Hf O O O Hf O Hf O Hf Hf O O O O O Hf O Hf O O O O O Hf Hf O Hf Hf O O O O O O O O O O O Bi O Ti O Ti O Bi O Ti O O Ti O Ti O O O O Ti O", "tags": "11110010100100000000010111100001010100101010001010110011000111111111001122212222211122112112121211111212111212122212112122121212122112212111212211111111111111111111111", "positions_angstrom": [[7.179, 4.781, 9.046], [5.335, 2.262, 11.644], [0.58, 10.174, 16.571], [9.357, 10.303, 12.264], [0.617, 8.298, 5.702], [5.634, 7.336, 8.382], [5.664, 3.833, 11.417], [6.863, 6.361, 8.832], [9.39, 8.775, 11.599], [8.092, 10.269, 7.778], [0.619, 5.64, 5.837], [4.784, 7.978, 9.563], [3.835, 1.949, 5.211], [0.667, 4.243, 6.667], [4.625, 6.351, 7.556], [8.202, 0.136, 6.183], [4.425, 3.103, 7.453], [7.179, 9.641, 5.371], [0.771, 4.534, 8.266], [8.822, 2.155, 8.412], [4.677, 1.736, 8.291], [5.925, 4.114, 9.828], [8.435, 2.931, 7.045], [2.18, 8.758, 9.649], [1.71, 0.828, 16.575], [3.791, 9.185, 12.543], [3.943, 1.527, 11.199], [1.352, 7.004, 6.297], [7.817, 1.752, 6.06], [5.42, 7.312, 5.21], [9.778, 3.491, 6.345], [10.013, 8.898, 10.092], [3.579, 0.453, 5.854], [7.074, 4.176, 12.19], [2.006, 3.444, 6.235], [3.276, 7.667, 10.032], [9.753, 10.49, 5.703], [1.272, 7.04, 7.931], [3.489, 7.783, 11.637], [5.799, 8.831, 5.776], [3.881, 10.433, 11.419], [2.869, 7.014, 5.749], [0.529, 9.378, 15.191], [7.788, 0.97, 8.826], [6.238, 1.427, 8.615], [0.658, 9.84, 6.199], [8.468, 4.54, 10.036], [2.009, 0.063, 5.644], [0.407, 6.098, 10.39], [0.725, 9.852, 7.808], [7.85, 0.637, 10.411], [7.943, 8.158, 11.892], [3.978, 0.544, 7.432], [3.627, 3.347, 6.057], [0.358, 6.19, 12.017], [1.014, 0.5, 10.328], [5.976, 8.555, 7.369], [4.214, 4.76, 5.458], [7.401, 4.099, 7.568], [3.726, 8.01, 13.96], [10.415, 7.752, 12.431], [3.807, 1.846, 9.629], [8.602, 4.08, 11.611], [1.302, 5.879, 9.068], [8.238, 1.025, 11.955], [5.673, 6.59, 12.741], [0.843, 9.662, 9.436], [9.716, 5.038, 12.346], [4.566, 9.791, 5.293], [4.319, 6.324, 5.953], [1.917, 4.206, 16.3], [2.812, 6.139, 9.673], [6.862, 4.37, 22.258], [9.45, 2.617, 23.357], [4.199, 9.62, 23.35], [2.769, 4.538, 18.421], [9.452, 9.617, 23.354], [8.303, 0.871, 23.782], [5.453, 6.118, 21.774], [2.732, 6.119, 21.969], [1.616, 4.37, 22.261], [5.591, 5.945, 19.648], [4.882, 10.312, 15.348], [2.588, 0.808, 18.41], [9.449, 6.116, 23.356], [5.494, 4.373, 23.733], [9.26, 8.01, 19.416], [1.41, 4.559, 20.12], [0.243, 7.872, 23.723], [3.767, 6.411, 18.984], [1.376, 0.767, 20.088], [1.616, 7.87, 22.253], [6.416, 8.004, 15.069], [8.302, 4.37, 23.785], [4.259, 4.132, 19.741], [0.242, 4.366, 23.731], [9.447, 4.406, 19.655], [6.938, 5.977, 18.084], [2.802, 7.957, 18.222], [1.664, 7.956, 14.43], [1.153, 9.41, 17.995], [6.865, 7.865, 22.255], [3.485, 9.58, 19.266], [2.729, 2.622, 21.973], [6.501, 0.854, 20.163], [3.865, 5.348, 14.521], [1.474, 6.149, 17.989], [0.204, 2.612, 21.775], [5.615, 2.658, 19.621], [7.984, 6.116, 21.963], [6.286, 7.857, 20.082], [5.45, 2.628, 21.774], [6.866, 0.87, 22.255], [2.729, 9.621, 21.962], [10.413, 9.623, 19.722], [5.492, 0.872, 23.722], [0.088, 2.627, 19.623], [5.535, 9.647, 19.471], [8.303, 7.863, 23.782], [9.287, 4.388, 16.116], [7.978, 2.622, 21.968], [3.052, 7.874, 23.78], [9.558, 10.364, 17.064], [4.2, 2.622, 23.359], [1.357, 7.862, 20.082], [1.613, 0.87, 22.255], [9.338, 0.802, 19.678], [3.052, 0.868, 23.781], [2.761, 8.049, 16.189], [0.201, 9.621, 21.769], [5.493, 7.87, 23.726], [8.092, 1.051, 17.834], [8.357, 4.336, 17.925], [3.052, 4.373, 23.79], [4.201, 6.12, 23.359], [0.108, 6.196, 19.602], [5.452, 9.616, 21.766], [7.215, 1.235, 15.992], [9.529, 2.568, 17.919], [6.752, 4.368, 20.191], [0.208, 6.115, 21.776], [1.844, 2.694, 18.556], [0.243, 0.865, 23.729], [7.975, 9.617, 21.973], [4.453, 1.379, 18.564], [7.191, 1.033, 13.165], [6.974, 2.802, 18.133], [1.136, 0.94, 12.399], [7.117, 9.782, 18.209], [3.888, 6.076, 12.884], [9.032, 2.491, 11.836], [3.691, 3.879, 15.564], [4.806, 2.546, 14.857], [8.021, 7.812, 17.54], [9.592, 6.115, 17.775], [4.744, 8.586, 15.714], [0.424, 6.56, 15.149], [2.224, 9.618, 13.063], [6.575, 8.008, 13.183], [2.74, 2.196, 12.046], [0.308, 5.318, 16.37], [4.879, 8.432, 17.561], [4.373, 4.256, 17.121], [1.778, 6.161, 12.82], [4.344, 4.66, 11.857], [6.028, 1.181, 14.719], [5.432, 9.321, 12.818]]}, "structure_after_r2SCAN": {"cell_angstrom": [10.5, 10.5, 29.0], "elements": "Si O Si O O Si Si O Si O O O O Si O Si O O O O Si O Si O O Si Si Si O O O O Si O O Si O O O Si O O O Si O Si O O O O O O O Si Si O O O O O O O Si Si Si O Si O O Si O O Hf Hf Hf Hf Hf O O O Hf Hf O Hf Hf O O O O O O Hf O O O O O O Hf Hf O Hf O O O O O O Hf O O O Hf O Hf O Hf Hf O O O O O Hf O Hf O O O O O Hf Hf O Hf Hf O O O O O O O O O O O Bi O Ti O Ti O Bi O Ti O O Ti O Ti O O O O Ti O", "tags": "11110010100100000000010111100001010100101010001010110011000111111111001122212222211122112112121211111212111212122212112122121212122112212111212211111111111111111111111", "positions_angstrom": [[7.174, 4.779, 9.045], [5.382, 2.2, 11.605], [0.446, 10.084, 16.375], [9.4, 10.272, 12.233], [0.617, 8.298, 5.702], [5.634, 7.336, 8.382], [5.676, 3.783, 11.405], [6.863, 6.361, 8.832], [9.429, 8.751, 11.567], [8.092, 10.269, 7.778], [0.619, 5.64, 5.837], [4.788, 7.974, 9.562], [3.835, 1.949, 5.211], [0.667, 4.243, 6.667], [4.625, 6.351, 7.556], [8.202, 0.136, 6.183], [4.425, 3.103, 7.453], [7.179, 9.641, 5.371], [0.771, 4.534, 8.266], [8.822, 2.155, 8.412], [4.677, 1.736, 8.291], [5.924, 4.105, 9.824], [8.435, 2.931, 7.045], [2.198, 8.757, 9.608], [1.564, 0.749, 16.333], [3.793, 9.148, 12.482], [3.976, 1.481, 11.179], [1.352, 7.004, 6.297], [7.817, 1.752, 6.06], [5.42, 7.312, 5.21], [9.778, 3.491, 6.345], [10.042, 8.875, 10.064], [3.579, 0.453, 5.854], [7.076, 4.14, 12.188], [2.006, 3.444, 6.235], [3.272, 7.652, 9.99], [9.753, 10.49, 5.703], [1.272, 7.04, 7.931], [3.451, 7.752, 11.595], [5.799, 8.831, 5.776], [3.918, 10.383, 11.352], [2.869, 7.014, 5.749], [0.363, 9.284, 14.999], [7.788, 0.97, 8.826], [6.238, 1.427, 8.615], [0.658, 9.84, 6.199], [8.463, 4.524, 10.03], [2.009, 0.063, 5.644], [0.399, 6.081, 10.365], [0.725, 9.852, 7.808], [7.869, 0.596, 10.392], [7.989, 8.121, 11.845], [3.978, 0.544, 7.432], [3.627, 3.347, 6.057], [0.363, 6.14, 11.986], [1.035, 0.49, 10.33], [5.976, 8.555, 7.369], [4.214, 4.76, 5.458], [7.401, 4.099, 7.568], [3.7, 7.954, 13.861], [10.467, 7.723, 12.392], [3.803, 1.85, 9.625], [8.598, 4.047, 11.596], [1.304, 5.871, 9.054], [8.272, 0.984, 11.924], [5.673, 6.578, 12.573], [0.86, 9.662, 9.427], [9.711, 5.01, 12.33], [4.566, 9.791, 5.293], [4.319, 6.324, 5.953], [1.942, 4.136, 16.047], [2.816, 6.119, 9.651], [6.759, 4.265, 21.981], [9.346, 2.511, 23.079], [4.096, 9.514, 23.072], [2.69, 4.434, 18.214], [9.348, 9.511, 23.077], [8.199, 0.765, 23.505], [5.35, 6.012, 21.496], [2.628, 6.014, 21.692], [1.512, 4.264, 21.983], [5.518, 5.853, 19.373], [4.78, 10.236, 15.23], [2.499, 0.694, 18.148], [9.345, 6.01, 23.079], [5.39, 4.267, 23.456], [9.185, 7.882, 19.151], [1.3, 4.439, 19.856], [0.14, 7.766, 23.445], [3.687, 6.285, 18.72], [1.28, 0.66, 19.81], [1.512, 7.765, 21.976], [6.388, 7.916, 14.982], [8.198, 4.264, 23.507], [4.139, 4.036, 19.568], [0.139, 4.26, 23.453], [9.349, 4.305, 19.382], [6.868, 5.891, 17.796], [2.688, 7.847, 18.048], [1.601, 7.918, 14.284], [1.083, 9.309, 17.756], [6.761, 7.759, 21.977], [3.375, 9.477, 19.057], [2.625, 2.516, 21.695], [6.465, 0.771, 19.84], [3.984, 5.378, 14.484], [1.383, 6.031, 17.752], [0.101, 2.506, 21.497], [5.488, 2.578, 19.346], [7.88, 6.01, 21.685], [6.189, 7.748, 19.833], [5.346, 2.522, 21.496], [6.762, 0.764, 21.977], [2.625, 9.515, 21.684], [10.3, 9.524, 19.448], [5.388, 0.766, 23.444], [0.02, 2.534, 19.366], [5.423, 9.542, 19.221], [8.199, 7.757, 23.505], [9.278, 4.244, 15.844], [7.875, 2.516, 21.691], [2.949, 7.768, 23.502], [9.461, 10.242, 16.997], [4.096, 2.516, 23.082], [1.267, 7.758, 19.812], [1.51, 0.764, 21.978], [9.237, 0.718, 19.524], [2.949, 0.763, 23.503], [2.667, 8.009, 16.028], [0.098, 9.515, 21.492], [5.39, 7.765, 23.448], [7.956, 0.934, 17.786], [8.294, 4.215, 17.638], [2.948, 4.268, 23.512], [4.097, 6.015, 23.081], [-0.015, 6.093, 19.331], [5.348, 9.51, 21.489], [7.15, 1.067, 15.876], [9.432, 2.438, 17.687], [6.655, 4.271, 19.908], [0.105, 6.01, 21.498], [1.785, 2.582, 18.306], [0.139, 0.759, 23.451], [7.872, 9.512, 21.695], [4.38, 1.22, 18.321], [7.209, 0.944, 13.106], [6.883, 2.716, 17.888], [1.158, 0.934, 12.404], [7.03, 9.599, 17.974], [3.89, 6.033, 12.819], [9.038, 2.461, 11.809], [3.727, 3.824, 15.399], [4.819, 2.479, 14.701], [7.931, 7.711, 17.225], [9.509, 5.981, 17.495], [4.679, 8.506, 15.571], [0.355, 6.491, 14.95], [2.243, 9.622, 13.021], [6.586, 7.954, 13.099], [2.807, 2.129, 12.081], [0.271, 5.204, 16.124], [4.792, 8.322, 17.4], [4.368, 4.077, 16.999], [1.795, 6.073, 12.759], [4.339, 4.571, 11.86], [5.993, 1.067, 14.597], [5.436, 9.275, 12.782]]}, "run_times": ["melt and quench of 2 cells with the learned potential PET-MAD, 64 runs (167 atoms): 2,158 to 6,281 s each on 4 vCPUs (AMD EPYC, Intel Xeon).", "r²SCAN relaxation, 128 runs (167 atoms): 103 to 1,185 s each on 16 vCPUs (AMD EPYC, Intel Xeon).", "HSE06 single point, 4 runs (167 atoms): 488 to 725 s each on 16 vCPUs (AMD EPYC, Intel Xeon)."]}